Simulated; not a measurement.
{"formula": "Li10B14O25Cl2", "space_group": "F23", "property": "piezoelectric response", "method": {"name": "r²SCAN, from the Berry phases and stresses of strained cells, the Born charges and the vibrations at Γ, at 0 K", "program": "dft", "known_error": "In our tests of r²SCAN on three crystals like wurtzite, d₃₃ was 2 to 20% from the measured one, and a soft crystal's coefficients, or those whose electrons' and atoms' parts largely cancel, can be much further off."}, "notes": ["The coefficients are the independent ones of one domain, in Voigt's notation, with x along a and y in the plane of a and b. e is for a held strain, and d for a free crystal. Both change sign in the inverted crystal.", "The remaining notes are on the crystal's structure and ground state.", "The gap in r²SCAN is typically 20 to 30% too narrow, by our tests."], "values": {"largest_longitudinal_e_C_per_m2": 0.14, "largest_longitudinal_d_pC_per_N": 0.8, "largest_shear_d_pC_per_N": 1.3, "size_of_hydrostatic_d_pC_per_N": 0.0, "largest_longitudinal_g_mV_m_per_N": 10.7, "largest_thickness_coupling_k2_percent": 0.1, "largest_shear_thickness_coupling_k2_percent": 0.2, "largest_clamped_film_e31f_C_per_m2": 0.12, "largest_harvesting_figure_GPa": 0.2, "e_C_per_m2": {"e14": 0.12}, "d_pC_per_N": {"d14": 1.3}, "elastic_constants_GPa": {"C11": 200, "C12": 60.4, "C44": 89.4}}, "structure": {"cell": {"a": 12.093}, "sites": [["Li", "16e", 0.1153, 0.1153, 0.1153], ["Li", "24f", 0.2929, 0, 0], ["B", "16e", 0.3309, 0.3309, 0.3309], ["B", "16e", 0.8507, 0.8507, 0.8507], ["B", "24g", 0.5007, 0.25, 0.25], ["O", "4c", 0.25, 0.25, 0.25], ["O", "48h", 0.0677, 0.1507, 0.7719], ["O", "48h", 0.0702, 0.2316, 0.3477], ["Cl", "4a", 0, 0, 0], ["Cl", "4b", 0.5, 0.5, 0.5]], "relaxed_in": "r²SCAN", "starting_structure": "a calculated one from the Materials Project"}, "ground_state": {"method": "r²SCAN", "program": "dft", "energy_above_hull_meV_per_atom": 0, "magnetic_order": "none"}, "notes_on_the_results": {"notes": ["The longitudinal e is largest in size along [111], at +0.14 C/m². Of that, +0.16 comes from the electrons with the atoms held, and −0.02 from the atoms' shifts.", "A plate's most nearly longitudinal thickness vibration has a coupling k² of up to 0.1%, with the plate's normal along [111]. Along it, the static permittivity with the cell held is 8.1, and the stiffness against stretching is 226 GPa. A shear thickness vibration's k² is up to 0.2%, with the normal along (x, y, z) = (0.71, 0.00, 0.71). Its motion is along (x, y, z) = (0.00, 1.00, 0.00), with an e of 0.12 C/m² in size and a stiffness at zero field of 89.4 GPa. The static permittivity along that normal is 8.1.", "In a film that its substrate holds in the plane, the transverse coefficient e₃₁,f, which is the charge on its faces for a stretch in the plane, is up to 0.12 C/m² in size, with the film's normal along [001]. With that normal, e₃₁,f is −0.12 C/m² for a stretch along (x, y, z) = (0.71, −0.71, 0.00), against +0.12 for one across that. Of the −0.12, −0.14 comes from the electrons with the atoms held, and +0.02 from the atoms' shifts. The harvesting figure e₃₁,f²/ε is up to 0.20 GPa, with the normal along [001], where the film's relative permittivity is 8.1.", "In size, the largest longitudinal d is 0.8 pC/N, along [111]. The largest voltage coefficient g of a plate with electrodes on its faces, which is d over the free crystal's permittivity, both along its normal, is 10.7 mV m/N, along [111]. The largest shear coefficient of any cut is 1.3 pC/N in size, with the field along [001], and the shear in the plane normal to the field. The crystal isn't polar, so an equal pressure on all sides gives no polarisation."]}, "run_times": {"this_property": ["r²SCAN DFPT Γ-point phonons, permittivity and Born charges with their ground state (51 atoms, 3×3×3 k-mesh, further k-points of its own for the field's response): 2.8 min on 16 vCPUs (Intel Xeon).", "r²SCAN single point with Berry-phase polarisation (51 atoms, 3×3×3 k-mesh): 25 s on 4 vCPUs (Intel Xeon).", "r²SCAN single point with Berry-phase polarisation, 2 runs (51 atoms, 3×3×3 k-mesh): 14 to 16 s each on 16 vCPUs (Intel Xeon).", "Together these used 54 vCPU-minutes."]}}